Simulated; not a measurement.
{"formula": "Y4PdIn", "space_group": "F-43m", "property": "magnetic moments under pressure", "method": {"name": "r²SCAN, from cells of slightly less and more volume with the shape and atoms relaxed, at 0 K", "program": "dft", "known_error": "In our tests of r²SCAN on three strongly magnetic metals, the net moment's fall with pressure was within 12% of the measured one in two of them, but three times too small in YFe₂, and in 29 crystals whose d ln m/d ln V was 1 or more, another meta-GGA found no magnetic order in half, and typically differed by a factor of two in the rest."}, "caution": "The crystal's structure or ground state is in some doubt; see the notes after the results.", "structure": {"cell": {"a": 13.792}, "sites": [["Y", "16e", 0.1029, 0.1029, 0.1029], ["Y", "24f", 0.314, 0, 0], ["Y", "24g", 0.5601, 0.25, 0.25], ["Pd", "16e", 0.8941, 0.8941, 0.8941], ["In", "16e", 0.334, 0.334, 0.334]], "relaxed_in": "r²SCAN", "starting_structure": "a calculated one from the Alexandria database"}, "values": {"log_moment_slope_with_log_volume": 4.92, "hydrostatic_bulk_modulus_GPa": 61.0}, "ground_state": {"method": "r²SCAN", "program": "dft", "energy_above_hull_meV_per_atom": 5, "magnetic_order": "ferromagnetic", "kind_of_order_is_decided_in_this_method": false}, "notes_on_the_results": {"notes": ["With 2% less and more volume (steps of 0.02 in ln V), and the shape and atoms relaxed, in the same magnetic order, the pressure changes by +1.27 and −1.17 GPa, which is a bulk modulus of 61.0 GPa.", "The integral of the spin density's size, which is 0.11 μB per atom, changes by −9.68% when squeezed and by +10.01% when stretched, so d ln m/d ln V is 4.92. The net moment changes by −0.058 and +0.061 μB per formula unit.", "The remaining notes are on the crystal's structure and ground state.", "The magnetic order is undecided, since the lowest states are too close to rank with confidence. DFT often gives a metal weak moments that the real one lacks, so this one's may not be real."]}, "run_times": {"this_property": ["r²SCAN relaxation in a fixed cell, 3 runs (24 atoms, 5×5×5 k-mesh, spin-polarised): from 93 s (2 steps) to 2.2 min (4 steps) on 16 vCPUs (Intel Xeon), summing to 6.0 min."]}}